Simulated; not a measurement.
{"formula": "Rb2LiGdCl6", "space_group": "Fm-3m", "property": "effective masses", "method": {"name": "r²SCAN+rVV10 without spin–orbit coupling or phonons, as the bare bands' conductivity masses, averaged over each edge's carriers at 300 K", "program": "The DFT code and BoltzTraP2 26.3.1"}, "notes": ["The distance to the next band is the least at one k-point, among the states within 0.1 eV of the edge.", "A density-of-states mass is that of one band with both spins which would hold as many carriers.", "Spin–orbit coupling on its heavy atoms can change the masses markedly.", "Spin–orbit coupling splits a degenerate valence top, and in our tests on nine cubic crystals made the holes' density-of-states mass 1.8 times lighter.", "The moments are held in their order, which a real crystal may have lost at 300 K. Another order, even of nearly the same energy, can halve or double a heavy mass.", "Values are capped at 50 mₑ. A heavier mass is only rough, and the interpolation's noise can make it far too light.", "The remaining notes are on the crystal's structure and ground state.", "The gap of a halide in r²SCAN+rVV10 is typically 25 to 35% too narrow, by our tests.", "r²SCAN+rVV10 can choose the wrong magnetic order, or give one to a crystal that really has none."], "caution": "Some of these results are doubtful; see the notes after them.", "structure": {"cell": {"a": 10.303}, "sites": [["Rb", "8c", 0.25, 0.25, 0.25], ["Li", "4a", 0, 0, 0], ["Gd", "4b", 0.5, 0.5, 0.5], ["Cl", "24e", 0.244, 0, 0]], "relaxed_in": "r²SCAN+rVV10", "starting_structure": "a calculated one from the Materials Project"}, "values": {"electron_mass_mₑ": "over 50", "electron_density_of_states_mass_mₑ": 26, "effective_density_of_conduction_states_at_300_K_per_cm3": 3.4e+21, "conduction_bottom_at": "Γ", "distance_to_the_next_conduction_band_of_its_spin_eV": 0.06, "distance_to_the_conduction_bottom_of_the_other_spin_eV": 0.95, "hole_mass_mₑ": 2.0, "hole_density_of_states_mass_mₑ": 7.8, "effective_density_of_valence_states_at_300_K_per_cm3": 5.4e+20, "valence_top_at": "Γ", "distance_to_the_next_valence_band_of_its_spin_eV": 0.0, "distance_to_the_valence_top_of_the_other_spin_eV": 0.0}, "ground_state": {"method": "r²SCAN+rVV10", "program": "dft", "energy_above_hull_meV_per_atom": 16, "magnetic_order": "ferromagnetic", "kind_of_order_is_decided_in_this_method": false}, "notes_on_the_results": {"notes": ["Electrons, whose edge lies at Γ: 1300 mₑ in all directions. Their density-of-states mass, that of one band with both spins which would hold as many carriers as all their valleys do, is 26.3 mₑ. At the edge's own wavevector, the next band of its spin lies 0.08 eV higher. Among the states within 0.1 eV of the edge, that vertical distance falls to about 0.06 eV. The other spin's edge lies about 0.95 eV higher.", "Three bands of one spin meet at the valence top, to within 5 meV.", "HSE06 puts the conduction bottom in the other spin, so the electrons' masses may differ from these.", "The conduction bottom is probably gadolinium's empty 4f level, as it chiefly was in 161 of the 162 similar crystals with such heavy electrons whose edges we analysed. The electrons' masses then depend strongly on where that level falls, and in one repeat a second code's was nearly three times as heavy.", "The remaining notes are on the crystal's structure and ground state.", "The magnetic order is undecided, since the lowest states are too close to rank with confidence. The spins lie 7.3 Å or more apart and hardly couple, so they would be paramagnetic at all but the lowest temperatures."], "on_the_method": {"known_error": "We have no test on magnets or on bands as narrow as its electrons', whose masses depend strongly on the functional, and whose real carriers often hop as small polarons."}}, "run_times": {"this_property": ["r²SCAN+rVV10 single point with band energies, 6 runs (10 atoms, 6×6×6 k-mesh, spin-polarised): from 8 s (bands at 16 k-points) to 23 s (bands at 320 k-points) on 16 vCPUs (Intel Xeon), summing to 88 s.", "BoltzTraP2, band interpolation and Boltzmann transport (10 atoms, 19 bands, 311 irreducible k-points): 11 s on 4 vCPUs (AMD EPYC).", "Together these used 24 vCPU-minutes."]}}